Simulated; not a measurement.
{"formula": "C3H11N11O3", "space_group": "P-1", "property": "refractive index and optical absorption", "method": {"name": "r²SCAN+rVV10 by independent particles, moved to HSE06's gap, without excitons, local fields, phonons or spin–orbit coupling", "program": "dft", "known_error": "In our tests on three crystals of molecules or rare-gas atoms the refractive index was 6 to 9% too high, partly because their relaxed cells are denser than the measured ones."}, "notes": ["Local fields, which are strong in a molecule or a molecular ion, would lower the index most along its bonds, and can halve the birefringence, though they hardly changed a carbonate's.", "The onsets rest on HSE06's gap, which is too narrow in such crystals, and leave out excitons, which lower a real edge and so take back much of that error, or reverse it. In our two tests, that gap lay 0.3 and 0.4 eV above the measured edge of absorption.", "The remaining notes are on the crystal's structure and ground state.", "In a crystal of molecules, the gap in r²SCAN+rVV10 was typically 35 to 45% narrower than by G₀W₀ in our tests."], "structure": {"cell": {"a": 6.318, "b": 8.886, "c": 9.81, "alpha": 106.39, "beta": 99.76, "gamma": 102.27}, "sites": [["C", "2i", 0.0197, 0.1773, 0.1289], ["C", "2i", 0.2484, 0.4785, 0.6012], ["C", "2i", 0.3578, 0.1591, 0.665], ["H", "2i", 0.0469, 0.0683, 0.2854], ["H", "2i", -0.0166, 0.7414, 0.1381], ["H", "2i", 0.1313, 0.4421, 0.9865], ["H", "2i", 0.0955, 0.3784, 0.5614], ["H", "2i", 0.2743, 0.7865, 0.9537], ["H", "2i", 0.2851, 0.9125, 0.8422], ["H", "2i", 0.2675, 0.5431, 0.5231], ["H", "2i", 0.304, 0.2668, 0.0756], ["H", "2i", 0.256, 0.5637, 0.7077], ["H", "2i", 0.3996, 0.0353, 0.2248], ["H", "2i", 0.4204, 0.2069, 0.3484], ["O", "2i", 0.1443, 0.8322, 0.353], ["O", "2i", 0.2116, 0.8405, 0.5802], ["O", "2i", 0.4417, 0.4133, 0.6122], ["N", "2i", 0.033, 0.3281, 0.9672], ["N", "2i", 0.1225, 0.104, 0.2118], ["N", "2i", 0.1399, 0.2627, 0.0635], ["N", "2i", 0.1979, 0.8404, 0.8892], ["N", "2i", 0.2092, 0.911, 0.4868], ["N", "2i", 0.273, 0.0722, 0.5215], ["N", "2i", 0.3564, 0.1418, 0.2401], ["N", "2i", 0.3949, 0.1266, 0.7908], ["N", "2i", 0.4344, 0.324, 0.703], ["N", "2i", 0.4809, 0.6079, 0.1525], ["N", "2i", 0.4941, 0.2723, 0.8983]], "relaxed_in": "r²SCAN+rVV10", "starting_structure": "a measured one from the Crystallography Open Database"}, "values": {"refractive_index_at_long_wavelengths": 1.7, "electronic_permittivity": 2.87, "refractive_index_at_589_nm": 1.73, "refractive_index_at_589_nm_by_polarisation": {"at 10° from a": 1.56, "at 25° from c": 1.8, "at 43° from b": 1.83}, "birefringence_at_long_wavelengths": 0.223, "birefringence_at_589_nm": 0.267, "abbe_number": 25, "onset_of_direct_absorption_at_1_per_μm_eV": 4.43, "onset_above_band_gap_eV": 0.09, "onset_of_direct_absorption_at_10_per_μm_eV": 4.45, "direct_absorption_at_589_nm_per_μm": 0, "efficiency_of_an_ideal_solar_cell_0.5_μm_thick_by_direct_absorption_percent": 0.0}, "ground_state": {"method": "r²SCAN+rVV10", "program": "dft", "energy_above_hull_meV_per_atom": 435, "magnetic_order": "none"}, "notes_on_the_results": {"notes": ["Every transition is moved up by 0.98 eV, which makes the least direct gap 4.43 eV, as in HSE06. The band gap in HSE06 is 4.34 eV, and without phonons nothing is absorbed between the two.", "The transition across r²SCAN+rVV10's least direct gap, at Γ, is allowed: its Kane energy 2|p|²/m is 1.12 eV, as a mean over polarisations.", "Some polarisation reaches 1 per μm at 4.43 eV, and at 4.58 eV all of them do, a spread of 0.15 eV. The first polarisation lies at 50° from b and the last at 38° from a, 87° apart.", "Up to 11 eV, the mean ε₂, smoothed by 0.1 eV, has 5 peaks, of which the lowest in energy and the most prominent are 2.7 at 4.7 eV, 2.0 at 6.3 eV, 3.4 at 7.5 eV and 1.4 at 9.7 eV.", "The remaining notes are on the crystal's structure and ground state.", "Its volume ends 7% smaller than in the measured structure from which it began. The calculation leaves out thermal and zero-point expansion."]}, "run_times": {"this_property": ["HSE06 single point with band energies (56 atoms, 12 k-points, bands at 6 k-points): 45 s on 16 vCPUs (Intel Xeon).", "r²SCAN+rVV10 single point with independent-particle optics (56 atoms, 45 k-points, 223 bands, k·p interpolation between the k-points): 63 s on 16 vCPUs (Intel Xeon).", "r²SCAN+rVV10 single point with independent-particle optics (56 atoms, 45 k-points, 1 k-point for the optics, 77 empty bands): 77 s on 16 vCPUs (Intel Xeon).", "Together these used 49 vCPU-minutes."]}}